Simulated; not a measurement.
{"formula": "LaCoSi2", "space_group": "Cmcm", "property": "magnetocrystalline anisotropy and orbital moments", "method": {"name": "r²SCAN with spin–orbit coupling, in the projected form, by second variation, summed by tetrahedra", "program": "dft", "known_error": "On 20 ferromagnetic metals in our tests, given their measured structures and orders, it had the measured easy direction for 16 and the anisotropy constant within a factor of two for 10, but another order can reverse its sign. r²SCAN has no unique form for spins that can tilt. On 60 random magnets with small cells, in the DFT code but with smearing, older PAW data and coarser k-meshes, the spin–orbit part in its multicollinear form, which we trust less, differed from the projected form's by a median of 21%, and had the other sign for 6. In the projected form, second variation came within 10% of self-consistent runs for 56 of the 58 of those that had both."}, "notes": ["In the calculated order, spins are opposed in half of the Co–Co pairs at 3.73 Å and in all at 4.08 Å. The real crystal's pattern can be another.", "The anisotropy is for 0 K, and includes the dipolar energy. We haven't tested the orbital moments against measurements.", "The remaining notes are on the crystal's structure and ground state.", "r²SCAN puts the magnetic metals Cr, Fe and Co too low in energy beside many of their compounds, so one that has been made can seem unstable, most of all where that element is among its competing phases."], "caution": "The crystal's structure or ground state is in some doubt; see the notes after the results.", "structure": {"cell": {"a": 4.238, "b": 16.627, "c": 4.08}, "sites": [["La", "4c", 0, 0.1089, 0.25], ["Co", "4c", 0, 0.3191, 0.25], ["Si", "4c", 0, 0.4568, 0.25], ["Si", "4c", 0, 0.7498, 0.25]], "relaxed_in": "r²SCAN", "starting_structure": "a calculated one from the Materials Project"}, "values": {"anisotropy_constant_MJ_per_m3": 0.035, "anisotropy_energy_meV_per_magnetic_atom": 0.016, "easy_axis": "[0.69 1 −0.80]", "hard_axis": "[0.55 0.02 1]", "direction_is_clear_of_the_k_point_error": true, "orbital_moments_μB": {"spins along [0.69 1 −0.80]": {"Co": 0.043}, "spins along [1 −0.07 −0.56]": {"Co": 0.038}}}, "ground_state": {"method": "r²SCAN", "program": "dft", "energy_above_hull_meV_per_atom": 26, "magnetic_order": "antiferromagnetic", "kind_of_order_is_decided_in_this_method": false}, "notes_on_the_results": {"notes": ["Spin–orbit coupling is added to the collinear state by second variation. In r²SCAN the spin moments within atomic spheres are Co ±0.61 μB.", "The easiest direction is [0.69 1 −0.80]. Spins along [1 −0.07 −0.56] cost 0.0159 meV per magnetic atom more, and along [0.55 0.02 1], the hardest, 0.0660. The barrier between the first two is K = 0.0355 MJ/m³, to within about 0.0109 from the k-points and how they are summed. The order has less symmetry than the crystal, and this is for the domain whose spins are reversed by the shortest step along [1 −1 0] and kept by that along [110].", "In meV per magnetic atom, the energy along [1 −0.07 −0.56] less that along [0.69 1 −0.80] is made of +0.0059 from spin–orbit coupling in second variation with smearing, +0.0098 from removing the smearing and +0.0002 from the dipolar fields between the atoms (without a sample's shape). Half the change in each element's spin–orbit energy is La +0.0030, Co +0.0082, Si −0.0043. That splits what two elements cause together equally between them, and would add up to the first part if second order were exact. The shares leave out what removing the smearing adds, so they are at best a rough guide to which element causes the anisotropy.", "Orbital moments are means over a site's atoms, projected on orthogonalised (Löwdin) atomic orbitals, in second variation, and positive where parallel to the atom's spin.", "The dipolar part is summed over the spin density of the run without spin–orbit coupling. It leaves out each atom's field on itself, taking an atom to be all the points that lie nearest to it. With touching spheres as the atoms, it would be +0.0005 meV per magnetic atom, in place of +0.0002.", "In its projected form, r²SCAN sees the spin density only along the direction that is being tested, so a tilt of the spins away from that direction has no exchange field.", "The finest k-mesh has 1,344 points. The directions' energies are summed on it by tetrahedra, which have no smearing but converge more slowly with the k-mesh. The density, the spin and orbital moments and the elements' shares have a Gaussian smearing of 0.1 eV. The PAW data and the cutoff, of 561 eV, are the defaults of the DFT code.", "The remaining notes are on the crystal's structure and ground state.", "The crystal lies 26 meV per atom above another structure of this formula, one from Alexandria in space group R-3m.", "The magnetic order is undecided, since the lowest states are too close to rank with confidence. Only some starts reach its moments, and DFT often gives such a metal moments that the real one lacks, so this one's may not be real."]}, "run_times": {"this_property": ["r²SCAN single point (16 atoms, 168 k-points, spin-polarised): 55 s on 8 vCPUs (Intel Xeon).", "NumPy and SciPy, dipolar sum over the spin density: 6 s on 8 vCPUs (Intel Xeon).", "r²SCAN single point with force-theorem magnetic anisotropy, continued from the converged state (16 atoms, 168 k-points, 1,344-point k-mesh for the non-self-consistent bands, spin-polarised): 15 min on 8 vCPUs (Intel Xeon).", "Together these used 2.2 vCPU-hours."]}}